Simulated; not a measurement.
{"formula": "Zr2FeAl3", "space_group": "R-3m", "property": "magnetic ground state among collinear orders", "method": {"name": "r²SCAN", "program": "dft", "known_error": "On metals of V to Ni other than oxides and halides in our tests, it told rightly whether a magnet has a net moment or is an antiferromagnet in 82 of 96, made strong magnets' net moments 14% too large on average, and gave moments to 13 of 22 that have no magnetic order. Its competing phases and elements may have used any of our builds. Put on one zero, their energies agreed within 0.13 meV per atom in nine of ten, but about one magnetic run in fifty ended in another state."}, "notes": ["The moments are spins alone, and a site's is that within a sphere whose radius is about 0.4 of its atom's shortest bond.", "The polarisation is averaged over about 0.1 eV.", "Moments that are too large can reverse the polarisation's sign, as they do in iron.", "r²SCAN puts the magnetic metals Cr, Fe and Co too low in energy beside many of their compounds, so one that has been made can seem unstable, most of all where that element is among its competing phases.", "In our tests r²SCAN made most magnetic metals' net moments too large, a few by over half. A weak moment can be several times too large, and even a large one may not be real."], "caution": "Some of these results are doubtful; see the notes after them.", "structure": {"cell": {"a": 5.277, "c": 12.677}, "sites": [["Zr", "6c", 0, 0, 0.3733], ["Fe", "3a", 0, 0, 0], ["Al", "9d", 0.5, 0, 0.5]], "relaxed_in": "r²SCAN", "starting_structure": "a calculated one from the Alexandria database"}, "values": {"magnetic_order": "ferromagnetic", "kind_of_order_is_decided_in_this_method": true, "net_moment_μB_per_formula_unit": 1.66, "magnetisation_T": 0.19, "site_moments_μB": {"Zr": -0.28, "Fe": 2.6}, "spin_polarisation_at_fermi_level_percent": 23, "list_of_orders": [{"order": "parallel spins", "energy_meV_per_magnetic_atom": 0}, {"order": "spins opposed in 1/6 of the Fe–Fe pairs at 5.21 Å", "energy_meV_per_magnetic_atom": 19.8}, {"order": "spins opposed in 1/3 of the Fe–Fe pairs at 5.21 Å", "energy_meV_per_magnetic_atom": 27}, {"order": "spins opposed in 2/3 of the Fe–Fe pairs at 5.21 Å", "energy_meV_per_magnetic_atom": 43}, {"order": "spins opposed in all of the Fe–Fe pairs at 5.21 Å", "energy_meV_per_magnetic_atom": 181}]}, "ground_state": {"method": "r²SCAN", "program": "dft", "energy_above_hull_meV_per_atom": 6}, "notes_on_the_results": {"notes": ["By their coarse meshes of k-points, the list's energies can be several meV off.", "Another structure of this formula, one from Alexandria in space group P6_3/mmc, lies 6 meV per atom below the crystal.", "The opposed moments on Zr are too small to count in the order's name, and over 0.5 μB they would make it ferrimagnetic.", "This is the lowest state found from six collinear starts. The list's distances and energies, per Fe, are from rougher runs with fewer k-points, on the structure relaxed from parallel spins. With the two compared states relaxed and with the full k-points, the best other state of short period (spins opposed in 1/3 of the pairs at 5.21 Å) lies 25 meV per Fe higher. An order that turns over less often, as with two layers up and two down, or unevenly, as with one spin in four, lies closer to parallel spins, at +18.0 meV per Fe with the full k-points, but isn't counted as the best other state. The list leaves out the state without moments, which lies at +634."]}}